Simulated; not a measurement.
{"material": "amorphous Zr₅₁Si₃₆Y₁₃ oxynitride with 46% N", "family": "amorphous high-κ oxides", "design": {"base": "Zr", "second": "Y", "second_percent": 13, "third": "Si", "third_percent": 36, "fourth": null, "fourth_percent": 0, "nitrogen": 46}, "nominal_atomic_percent": {"N": 28.12, "O": 33.01, "Si": 13.99, "Y": 5.05, "Zr": 19.82}, "method": "One cell of this glass, which learned potentials quenched from the melt and DFT then relaxed. One cell's values scatter about the glass's. Springs kept the hot anions from pairing. So fast a quench leaves more disorder than a real glass has, and the composition may really crystallise or unmix. VASP then calculated the cells in r²SCAN+rVV10 at one k-point, without spin. A cell counts as relaxed if no force is over 0.15 eV/Å. A learned potential proposes how the ions follow a strain or a field, and directions in which it slides are pinned. That can leave one cell's modulus a fifth too high. The moduli are Voigt's averages, an upper bound. Neighbours are counted within 1.32 times the cation's usual distance to its three nearest anions, and their means are over the cations. The mean bond length averages each kind of bond's median. The formation energy is from the elements' crystals and molecules, whose runs had their own cutoff and k-meshes, with no correction. The electrons' responses are plain r²SCAN's. The spectrum is of independent electrons on a finer mesh, with the empty bands raised by HSE06's shift. Tauc's line is fitted where α is 30,000 to 200,000 per cm, and no gap is given where it ends well below the cells' lowest transitions. The index is at 633 nm, from ε∞ in a finite field, with that spectrum's dispersion.", "check_against_measurements": {"summary": "Against measurements on dense films and bulk glasses of oxides and oxynitrides, this method's mean error, and its root-mean-square error in a change, were: density 1% low and 5% (45 cases); Young's modulus 18% low and 21% (29 cases); index 1% high and 3% (34 cases); dielectric constant κ 3% low and 37% (76 cases); Tauc gap 13% low and 23% (31 cases, and 1 with no value). Over amorphous materials of all sorts, they were 1% high and 2% for 50 bond lengths, and 1% high and 13% for 53 coordination numbers. No formation energy or thermal conductivity was compared.", "properties": {"density": {"bar": "met", "least_change_taken_as_resolved": "12%"}, "Young's modulus": {"bar": "missed, with an error in a change of 21% (23% among films), against a bar of 11% and 64% for predicting no change", "least_change_taken_as_resolved": "26%"}, "refractive index": {"bar": "missed, with an error in a change of 4.1% among films, against a bar of 3.5% and 19% for predicting no change", "least_change_taken_as_resolved": "7%"}, "dielectric constant κ": {"bar": "missed, with an error in a change of 37% (45% among films), against a bar of 15% and 90% for predicting no change", "least_change_taken_as_resolved": "57%"}, "Tauc gap": {"bar": "missed, with an error in a change of 23%, against a bar of 9% and 39% for predicting no change", "least_change_taken_as_resolved": "26%"}, "mean bond length": {"bar": "missed, with an error in a change of 2.7% among films, against a bar of 2% and 22% for predicting no change", "least_change_taken_as_resolved": "4%"}, "mean coordination number": {"bar": "missed, with an error in a change of 13% (15% among films), against a bar of 10% and 69% for predicting no change", "least_change_taken_as_resolved": "17%"}}}, "known_limit": "In the comparison with measurements, five of nine films with much La or Zr had a calculated κ of 1.6 to 1.8 times the measured one, though two of LaLuO₃ had a third too little. So a rise in κ that comes from adding either may not be real.", "atoms_in_the_cell": {"N": 29, "O": 34, "Si": 14, "Y": 5, "Zr": 21}, "density_g_per_cm3": 4.661, "youngs_modulus_gpa": 137.897, "mean_coordination": 5.3, "mean_bond_length_angstrom": 2.078, "formation_energy_ev_per_atom": -2.513, "static_dielectric_constant": 18.573, "refractive_index": 2.257, "tauc_gap_ev": 3.807, "bulk_modulus_gpa": 115.038, "shear_modulus_gpa": 53.029, "electronic_dielectric_constant": 4.835, "hse06_gap_between_levels_at_gamma_ev": 3.762, "failures": [], "structure_from_the_learned_potential": {"cubic_cell_side_angstrom": 10.974, "positions_angstrom": {"N": [[7.808, 4.629, 9.188], [7.812, 9.931, 7.048], [3.686, 10.218, 3.726], [1.979, 9.433, 6.303], [9.974, 6.572, 0.776], [8.956, 6.436, 6.726], [8.177, 0.963, 1.606], [2.992, 5.925, 5.316], [9.244, 1.627, 8.505], [2.958, 9.355, 1.028], [6.712, 5.644, 3.526], [5.333, 5.622, 7.425], [8.761, 7.513, 3.771], [10.415, 2.528, 3.141], [1.416, 2.32, 8.729], [7.194, 7.827, 0.85], [0.333, 0.917, 0.121], [4.887, 3.889, 4.631], [1.308, 4.486, 3.228], [3.295, 7.366, 8.064], [5.951, 1.828, 6.33], [7.176, 7.82, 9.194], [1.447, 3.422, 0.366], [0.555, 7.288, 7.181], [0.619, 0.873, 6.27], [4.737, 6.582, 10.283], [3.0, 4.865, 8.906], [8.156, 10.242, 10.298], [2.102, 3.689, 6.609]], "O": [[3.043, 1.239, 10.361], [9.01, 1.639, 5.696], [5.108, 0.139, 1.374], [0.84, 8.028, 2.159], [7.29, 4.109, 5.987], [9.807, 6.857, 9.232], [3.968, 5.289, 2.366], [6.963, 2.625, 3.773], [6.297, 9.544, 4.149], [0.011, 4.945, 8.095], [5.21, 9.107, 10.259], [9.633, 9.385, 1.484], [10.173, 9.276, 5.661], [7.136, 4.615, 0.999], [10.901, 10.24, 8.365], [0.474, 8.693, 10.693], [2.36, 2.021, 4.005], [3.138, 9.778, 8.63], [6.788, 7.147, 5.802], [4.706, 3.131, 0.809], [8.678, 10.343, 3.765], [9.201, 3.27, 0.056], [9.396, 4.99, 3.067], [4.469, 7.654, 4.054], [5.501, 0.583, 8.645], [0.812, 7.774, 4.549], [0.637, 10.56, 3.291], [6.881, 2.383, 10.265], [10.294, 4.404, 5.26], [4.205, 2.617, 8.276], [1.827, 6.567, 0.202], [2.473, 0.709, 1.841], [3.399, 0.714, 6.67], [4.623, 9.116, 6.233]], "Si": [[1.539, 1.987, 10.406], [6.234, 3.023, 5.226], [7.677, 3.813, 10.643], [10.66, 4.153, 3.669], [2.722, 3.324, 8.153], [10.249, 6.415, 7.742], [0.616, 8.459, 6.027], [4.747, 9.189, 4.533], [4.277, 6.05, 8.649], [4.731, 1.342, 7.331], [6.079, 7.689, 10.518], [0.489, 7.365, 0.711], [3.683, 10.559, 2.052], [3.312, 8.865, 7.216]], "Y": [[2.487, 6.841, 3.321], [10.6, 4.797, 10.34], [7.391, 2.679, 7.937], [3.268, 4.816, 0.312], [10.841, 2.937, 6.89]], "Zr": [[2.793, 3.896, 4.718], [8.133, 6.355, 2.039], [7.271, 6.172, 7.932], [5.157, 5.995, 5.263], [1.972, 0.209, 4.835], [10.297, 8.832, 3.476], [0.969, 10.208, 1.215], [7.664, 10.109, 1.837], [6.826, 9.897, 8.778], [1.253, 2.42, 2.256], [4.969, 1.473, 10.77], [5.678, 4.196, 2.598], [2.021, 5.835, 7.115], [8.443, 5.625, 4.915], [1.586, 0.191, 7.947], [9.019, 8.274, 10.504], [9.581, 0.1, 7.042], [8.737, 1.485, 3.65], [3.25, 8.392, 10.237], [7.824, 8.809, 5.314], [9.205, 1.124, 10.59]]}}, "structure_relaxed_by_dft": {"cubic_cell_side_angstrom": 10.968, "positions_angstrom": {"N": [[7.7, 4.64, 9.156], [7.791, 9.906, 7.048], [3.69, 10.233, 3.809], [1.915, 9.442, 6.359], [9.956, 6.633, 0.734], [8.909, 6.375, 6.738], [8.2, 1.025, 1.546], [2.971, 5.932, 5.289], [9.197, 1.667, 8.469], [3.069, 9.285, 1.134], [6.729, 5.633, 3.511], [5.25, 5.697, 7.394], [8.784, 7.499, 3.773], [10.415, 2.508, 3.132], [1.445, 2.297, 8.747], [7.162, 7.847, 0.855], [0.411, 0.892, 0.114], [4.867, 3.878, 4.605], [1.31, 4.457, 3.213], [3.2, 7.37, 8.108], [5.939, 1.773, 6.29], [7.142, 7.812, 9.201], [1.536, 3.373, 0.404], [0.511, 7.218, 7.052], [0.574, 0.863, 6.309], [4.696, 6.595, 10.281], [2.967, 4.851, 8.921], [8.085, 10.282, 10.295], [2.048, 3.696, 6.604]], "O": [[3.151, 1.251, 10.368], [9.0, 1.627, 5.665], [5.226, 0.075, 1.465], [0.832, 8.076, 2.124], [7.22, 4.113, 5.982], [9.847, 6.984, 9.19], [4.006, 5.303, 2.364], [6.959, 2.623, 3.763], [6.272, 9.542, 4.238], [10.946, 4.94, 8.143], [5.175, 9.125, 10.235], [9.648, 9.391, 1.384], [10.137, 9.284, 5.627], [7.174, 4.615, 0.993], [10.79, 10.255, 8.442], [0.82, 8.658, 10.648], [2.38, 1.999, 4.023], [3.089, 9.791, 8.666], [6.792, 7.129, 5.766], [4.768, 3.077, 0.864], [8.641, 10.327, 3.676], [9.271, 3.32, 10.944], [9.393, 4.981, 3.041], [4.456, 7.656, 4.075], [5.492, 0.631, 8.643], [0.845, 7.865, 4.475], [0.654, 10.606, 3.262], [6.926, 2.382, 10.283], [10.279, 4.375, 5.238], [4.212, 2.669, 8.176], [1.753, 6.384, 0.319], [2.58, 0.683, 1.834], [3.355, 0.7, 6.68], [4.571, 9.087, 6.299]], "Si": [[1.625, 1.96, 10.415], [6.201, 2.995, 5.209], [7.718, 3.833, 10.623], [10.656, 4.135, 3.64], [2.706, 3.328, 8.137], [10.22, 6.4, 7.737], [0.585, 8.457, 5.975], [4.73, 9.181, 4.607], [4.216, 6.064, 8.66], [4.7, 1.34, 7.301], [6.033, 7.702, 10.523], [0.503, 7.368, 0.696], [3.766, 10.513, 2.127], [3.24, 8.858, 7.264]], "Y": [[2.496, 6.861, 3.256], [10.801, 4.795, 10.405], [7.282, 2.676, 7.965], [3.335, 4.774, 0.33], [10.765, 2.941, 6.908]], "Zr": [[2.771, 3.905, 4.715], [8.116, 6.368, 2.044], [7.203, 6.173, 7.908], [5.152, 5.989, 5.232], [1.97, 0.216, 4.877], [10.265, 8.859, 3.406], [1.083, 10.187, 1.22], [7.621, 10.172, 1.722], [6.766, 9.892, 8.755], [1.275, 2.357, 2.272], [5.067, 1.412, 10.829], [5.699, 4.166, 2.589], [2.006, 5.83, 7.076], [8.452, 5.589, 4.911], [1.504, 0.168, 7.983], [8.95, 8.263, 10.476], [9.523, 0.111, 7.038], [8.727, 1.481, 3.623], [3.18, 8.389, 10.258], [7.823, 8.796, 5.295], [9.253, 1.133, 10.539]]}}, "run_times": ["melt and quench on the learned potential PET-MAD-S 1.6 (with VASP's single points, to correct its pressure), 6 runs (100 to 103 atoms): 10,015 to 12,469 s each on 4 vCPUs (AMD EPYC).", "r²SCAN+rVV10 relaxation in VASP, 6 runs (100 to 103 atoms): 318 to 979 s each on 16 vCPUs (AMD EPYC).", "r²SCAN response to a field in VASP, 4 runs (100 to 103 atoms): 1,916 to 4,516 s each on 16 vCPUs (AMD EPYC).", "r²SCAN+rVV10 force constants in VASP, 4 runs (100 to 103 atoms): 587 to 857 s each on 16 vCPUs (AMD EPYC).", "r²SCAN+rVV10 elastic constants in VASP, 5 runs (103 atoms): 630 to 1,064 s each on 16 vCPUs (AMD EPYC, Intel Xeon).", "HSE06 levels in VASP, 4 runs (100 to 103 atoms): 172 to 266 s each on 16 vCPUs (AMD EPYC, Intel Xeon).", "r²SCAN optical spectrum in VASP, 4 runs (100 to 103 atoms): 597 to 811 s each on 16 vCPUs (AMD EPYC, Intel Xeon).", "r²SCAN+rVV10 elastic constants in VASP, with no result: 1,061 s on 16 vCPUs (AMD EPYC)."]}